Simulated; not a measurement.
{"material": "amorphous Mo₇₀Ge₃₀", "nominal_atomic_percent": {"Ge": 30.0, "Mo": 70.0}, "how_its_cells_were_made": "The learned potential PET-MAD-S 1.6 cooled 6 melts of about 100 atoms (starting temperature 1900 to 2100 K) at 15 to 17 K/ps, with its pressure corrected to DFT's, to 45% of their starting temperature, and then to 300 K in a few ps. VASP, in r²SCAN at one k-point, without spin, then relaxed each glass's atoms and volume at 0 K. So fast a quench leaves more disorder than a real glass has, and the composition may really crystallise or unmix.", "cell": "Number 2 of 5. One cell's values scatter about the glass's.", "atoms_in_the_cell": {"Ge": 30, "Mo": 70}, "structure": {"method": "A learned potential's quench, relaxed in r²SCAN by VASP.", "cubic_cell_side_angstrom": 11.64, "positions_angstrom": {"Ge": [[8.28, 4.27, 8.83], [10.84, 6.49, 2.69], [5.47, 5.57, 10.98], [6.83, 0.48, 3.21], [8.93, 11.31, 10.2], [7.2, 11.3, 7.54], [2.34, 3.95, 0.55], [3.53, 5.7, 7.63], [6.38, 1.68, 9.69], [4.2, 9.31, 4.84], [7.0, 6.9, 4.08], [8.17, 9.03, 6.32], [6.55, 10.07, 1.61], [9.95, 5.4, 6.59], [10.05, 2.47, 11.11], [5.1, 3.49, 6.13], [0.9, 3.04, 6.87], [9.48, 1.24, 7.51], [10.75, 3.93, 2.52], [9.8, 8.28, 9.46], [4.66, 9.71, 9.41], [0.77, 9.84, 7.42], [3.24, 6.23, 3.83], [2.17, 1.04, 3.36], [7.46, 3.18, 2.14], [1.35, 0.51, 11.08], [0.4, 7.96, 4.54], [1.41, 8.72, 0.49], [9.2, 5.17, 0.34], [4.62, 1.04, 7.58]], "Mo": [[0.44, 2.17, 1.39], [4.21, 11.07, 2.93], [1.47, 10.91, 1.7], [7.38, 9.28, 9.07], [0.99, 5.35, 8.04], [2.83, 5.5, 10.11], [1.87, 0.75, 8.28], [3.95, 5.97, 1.41], [3.11, 1.49, 0.99], [8.66, 0.18, 5.27], [1.7, 10.31, 4.69], [3.25, 10.48, 7.02], [6.42, 10.93, 10.78], [7.87, 6.84, 7.65], [11.27, 9.97, 10.8], [0.14, 5.23, 4.84], [2.12, 10.03, 9.92], [9.32, 1.76, 3.26], [11.13, 0.57, 9.35], [4.38, 3.18, 10.62], [8.68, 4.9, 3.69], [5.16, 8.08, 2.56], [4.05, 10.25, 0.47], [11.31, 0.17, 3.61], [1.42, 6.32, 1.14], [3.31, 3.16, 8.17], [5.66, 0.03, 5.53], [6.87, 5.71, 1.56], [2.81, 1.49, 5.73], [2.78, 8.07, 8.34], [7.1, 2.55, 4.73], [2.64, 8.58, 2.78], [0.43, 2.68, 4.32], [11.1, 9.23, 2.31], [3.56, 7.77, 11.15], [5.79, 4.6, 8.53], [7.26, 2.36, 7.23], [8.68, 9.35, 0.18], [7.23, 3.56, 11.26], [5.52, 4.76, 3.75], [2.76, 4.38, 5.53], [7.44, 4.94, 6.02], [2.43, 7.53, 5.85], [0.06, 0.6, 6.3], [3.92, 0.67, 10.01], [9.83, 3.03, 5.62], [0.88, 7.35, 9.97], [6.79, 9.56, 4.22], [0.01, 4.62, 11.17], [10.52, 9.91, 5.28], [10.69, 3.22, 8.65], [6.12, 8.14, 11.58], [5.56, 1.13, 0.85], [5.58, 8.92, 6.99], [5.22, 6.59, 6.0], [7.85, 6.63, 10.31], [10.61, 7.31, 0.2], [9.84, 10.3, 7.88], [8.55, 7.56, 1.98], [11.25, 7.52, 7.25], [1.49, 2.84, 9.95], [4.65, 2.1, 3.65], [4.94, 3.65, 1.38], [2.59, 3.73, 3.08], [5.34, 7.17, 8.97], [9.47, 7.45, 4.71], [10.52, 0.16, 0.84], [8.96, 10.48, 2.73], [8.07, 0.99, 0.64], [10.3, 5.82, 9.24]]}}, "density": {"method": "The volume that VASP's r²SCAN gave after the learned potential's quench.", "known_error": "Against 31 measured amorphous metals it was 3% high on average, and its root-mean-square error in a change was 9%.", "g_per_cm3": 9.37}, "resistivity": {"method": "Calculated by the Kubo–Greenwood formula, in r²SCAN without spin, by our plane-wave PAW DFT code, at 500 eV on a shifted 3×3×3 mesh. The formula's delta function is broadened to a half-width of 0.1 eV at 1/e of its height. The conductivity is averaged over the axes. The structure is VASP's relaxed one, with no thermal motion, so the temperature enters only by the Fermi function. Spin–orbit coupling, localisation beyond the cell, and a real sample's impurities, voids and surfaces are left out.", "known_error": "It narrowly missed our bar on 93 measured amorphous metals with under 40% of Mn, Fe and Co. It was about 10% low on average, and the root-mean-square error of the logarithm was 26% (32% among films), against 53% for one constant. By a split made afterwards, the 71 that are based on transition metals give 21% against 28%, with 83% of clearly different pairs in the right order, where our bar is 85%. All ten that measure over 300 µΩ cm came out at 0.4 to 0.7 of that. Only one of the 93 held nitrogen, and none was a boride or phosphide of an early transition metal.", "at_300_k_microohm_cm": 165.0, "at_other_broadenings_microohm_cm": {"0.05 eV": 166.0, "0.2 eV": 159.0, "0.4 eV": 148.0}, "notes_on_the_results": {"cautions": ["Among the checked alloys that were calculated at 100 to 200 µΩ cm, one constant did as well as this method (22%), so a small difference from another such alloy may not be real."]}}, "density_of_states": {"method": "Our sums over the same levels, in r²SCAN without spin, by our plane-wave PAW DFT code, each broadened by exp(−x²/s²) with s = 0.15 eV, and counting both spins.", "known_error": "It wasn't checked against measurements. A measured Sommerfeld coefficient is larger than the bare one, by the electrons' coupling to vibrations and spins.", "at_the_fermi_level_per_ev_and_atom": 0.61}, "run_times": ["r²SCAN ground state and Kubo–Greenwood sums in our DFT code (100 atoms): 293 s on 16 vCPUs (AMD EPYC)."]}